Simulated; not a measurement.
{"formula": "Ca3CrN4", "space_group": "Pmn2_1", "property": "relaxed structure and formation energy", "method": {"name": "r²SCAN", "program": "dft", "known_error": "On compounds other than oxides and halides in our tests, it missed measured formation enthalpies by 0.06 eV per atom and volumes by 1.6% on average. Its competing phases and elements may have used any of our builds. Put on one zero, their energies agreed within 0.13 meV per atom in nine of ten, but about one magnetic run in fifty ended in another state."}, "notes": ["A learned potential took the relaxation's first steps, and DFT finished it. No distortion of lower symmetry was looked for, except any that an order of spins or orbitals brings, so the crystal may be unstable against one.", "The hull is built from a list of measured and predicted phases of these elements, in the same method. Most of those were relaxed by a learned potential and then loosely by DFT, which in a few left the potential's cell as it was.", "In our tests the cohesive energies of 22 transition metals missed by 0.4 eV per atom on average, and a compound carries its elements' errors in proportion.", "A label such as Ca1 counts that element's sites, in the structure's order.", "The formation energy is relative to fcc Ca, antiferromagnetic bcc Cr and N₂ molecules.", "The gap in r²SCAN is typically 20 to 30% too narrow, by our tests."], "caution": "Some of these results are doubtful; see the notes after them.", "values": {"formation_energy_eV_per_atom": -1.066, "energy_above_hull_meV_per_atom": 110, "cohesive_energy_eV_per_atom": 4.68, "band_gap_eV": 1.98, "gap_is_direct": false, "least_direct_gap_eV": 2.09, "density_g_per_cm3": 3.06, "volume_Å3_per_atom": 15.47, "magnetic_order": "none", "dimensions_of_bonding": 3, "is_polar": true, "nearest_neighbours_Å": {"Cr–N": 1.69, "Ca–N": 2.2}, "neighbours": {"Ca1": "5 N (1 at 2.20 and 4 at 2.47 to 2.70 Å) [distorted CaN₅ trigonal bipyramid]", "Ca2": "5 N (4 at 2.21 to 2.44 and 1 at 2.76 Å) [distorted CaN₅ trigonal bipyramid]", "Cr": "4 N (1 at 1.69 and 3 at 1.77 Å) [CrN₄, with angles of 103, 104, 114 and 116°]", "N1": "1 Cr at 1.77 Å and 4 Ca (2 at 2.38, 1 at 2.48 and 1 at 2.70 Å)", "N2": "1 Cr at 1.69 Å and 3 Ca (1 at 2.20 and 2 at 2.21 Å)", "N3": "1 Cr at 1.77 Å and 4 Ca at 2.39 to 2.76 Å"}, "shortest_distances_of_other_pairs_Å": {"Ca–Cr": 3.1, "Ca–Ca": 3.36}, "lowest_mixture_of_other_formulas": [{"formula": "Ca2CrN3", "space_group": "P-1", "share_of_atoms": 0.562, "formation_energy_eV_per_atom": -1.155}, {"formula": "Ca5CrN5", "space_group": "Pbcm", "share_of_atoms": 0.344, "formation_energy_eV_per_atom": -1.091, "structure_is_by_analogy": true}, {"formula": "CaN2", "space_group": "I4/mmm", "share_of_atoms": 0.094, "formation_energy_eV_per_atom": -0.648, "structure_is_from": "the Materials Project"}], "energy_above_that_mixture_meV_per_atom": 19}, "structure": {"cell": {"a": 7.447, "b": 6.472, "c": 5.135}, "sites": [["Ca", "2a", 0, 0.141, 0], ["Ca", "4b", 0.2423, 0.3265, 0.4999], ["Cr", "2a", 0, 0.8202, 0.4475], ["N", "2a", 0, 0.0871, 0.5213], ["N", "2a", 0, 0.8135, 0.1182], ["N", "4b", 0.2023, 0.6924, 0.5313]], "relaxed_in": "r²SCAN", "before_relaxation": {"source": "a guess, made by putting other elements into a known structure and scaling its cell", "space_group": "Pmn2_1", "cell": {"a": 7.498, "b": 6.489, "c": 5.144}, "sites": [["Ca", "2a", 0, 0.1528, 0], ["Ca", "4b", 0.2438, 0.3284, 0.4996], ["Cr", "2a", 0, 0.8245, 0.4606], ["N", "2a", 0, 0.1072, 0.5374], ["N", "2a", 0, 0.8209, 0.1062], ["N", "4b", 0.2138, 0.6866, 0.5409]]}}, "notes_on_the_results": {"notes": ["In a separate calculation of its elastic constants at 0 K, a strain lowered the structure's energy, so it came out mechanically unstable. These values are for it undistorted.", "Through its 5 N, each Ca shares edges with 4 Ca and 1 Cr, and corners with 6 Ca (Ca–N–Ca 99 to 165°) and 3 Cr. Through its 4 N, Cr shares edges with 3 Ca, and corners with 9 Ca.", "The crystal lies 110 meV per atom above another structure of this formula, one built by analogy with a form of Sr₃CrN₄, in space group Pbca. That structure has a formation energy of −1.176 eV per atom and 14.7 Å³ per atom, and is listed with 64 atoms in its primitive cell. On its own mesh of k-points, that structure's gap is 1.9 eV in r²SCAN.", "No moments survive from a start with parallel spins.", "The band gap is indirect, from the zone-boundary point k = (0, 0.5, 0) to a point near k = (0, 0.5, 0.33). The least direct gap lies at a point near k = (0.01, 0.5, 0.23). Here k is in the reciprocal axes of the conventional cell."]}, "run_times": {"relaxation_and_ground_state": ["The learned potential PET-OMat, first guess at the structure, which DFT may not use (16 atoms): 7 s on 4 vCPUs (Intel Xeon).", "r²SCAN single point, 2 runs (16 atoms): 24 s (54 k-points, spin-polarised) and 28 s (160 k-points) on 4 vCPUs (Intel Xeon).", "r²SCAN relaxation (16 atoms, 54 k-points, 5 steps): 22 s on 4 vCPUs (Intel Xeon).", "r²SCAN single point with band energies (16 atoms, 54 k-points, bands at 73 k-points): 10 s on 16 vCPUs (AMD EPYC).", "r²SCAN single point with band energies, 2 runs (16 atoms, 54 k-points): 20 s (bands at 17 k-points) and 32 s (bands at 47 k-points) on 4 vCPUs (Intel Xeon).", "Together these used 12 vCPU-minutes."]}}